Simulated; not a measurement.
{"formula": "TlGa3Cl8", "space_group": "C2/m", "property": "effective masses", "method": {"name": "r²SCAN+rVV10 without spin–orbit coupling or phonons, as the bare bands' conductivity masses, averaged over each edge's carriers at 300 K", "program": "The DFT code and BoltzTraP2 26.3.1", "known_error": "We have no test on bands as narrow as its holes', whose masses depend strongly on the functional, and whose real carriers often hop as small polarons, while in our tests the electrons' masses of 12 semiconductors were 8% off HSE06's."}, "notes": ["A carrier's mass is the harmonic mean over directions.", "The distance to the next band is the least at one k-point, among the states within 0.1 eV of the edge.", "Spin–orbit coupling on its heavy atoms can change the masses markedly.", "Coordinates of k are in the reciprocal axes of the conventional cell.", "The remaining notes are on the crystal's structure and ground state.", "Without spin–orbit coupling, the gap in r²SCAN+rVV10 of a halide of Tl or Pb is typically about 10% too narrow.", "With spin–orbit coupling a gap in r²SCAN+rVV10 is usually too narrow, so it needn't be nearer the real one than the gap without."], "caution": "The crystal's structure or ground state is in some doubt; see the notes after the results.", "values": {"electron_mass_mₑ": 1.4, "electron_masses_by_direction_mₑ": {"at 8° from [101]": 1.2, "along b": 1.4, "at 7° from [10−1]": 1.5}, "electron_density_of_states_mass_mₑ": 2.1, "effective_density_of_conduction_states_at_300_K_per_cm3": 7.9e+19, "conduction_bottom_at": "near k = (0.27, 0, −0.01)", "distance_to_the_next_conduction_band_eV": 0.32, "hole_mass_mₑ": 4.2, "hole_masses_by_direction_mₑ": {"at 15° from c": 2.8, "along b": 4.8, "at 15° from the normal to the bc plane": 7.2}, "hole_density_of_states_mass_mₑ": 7.0, "effective_density_of_valence_states_at_300_K_per_cm3": 4.6e+20, "valence_top_at": "near k = (0, 0.26, 0)", "distance_to_the_next_valence_band_eV": 0.44}, "structure": {"cell": {"a": 9.829, "b": 7.1, "c": 10.033, "beta": 92.61}, "sites": [["Tl", "2a", 0, 0, 0], ["Ga", "2c", 0, 0, 0.5], ["Ga", "4i", 0.4312, 0, 0.7421], ["Cl", "4i", 0.3097, 0, 0.5554], ["Cl", "4i", 0.3251, 0, 0.9283], ["Cl", "8j", 0.0625, 0.2502, 0.7426]], "relaxed_in": "r²SCAN+rVV10", "starting_structure": "a calculated one from the Alexandria database"}, "ground_state": {"method": "r²SCAN+rVV10", "program": "dft", "energy_above_hull_meV_per_atom": 44, "magnetic_order": "none"}, "notes_on_the_results": {"notes": ["The remaining notes are on the crystal's structure and ground state.", "The crystal's relaxation moved far from the starting structure."]}, "run_times": {"this_property": ["r²SCAN+rVV10 single point with band energies, 5 runs (12 atoms, 30 k-points): from 8 s (bands at 43 k-points) to 17 s (bands at 266 k-points) on 16 vCPUs, summing to 51 s.", "r²SCAN+rVV10 single point with band energies, 2 runs (12 atoms, 30 k-points): 9 s (bands at 2 k-points) and 13 s (bands at 9 k-points) on 4 vCPUs (Intel Xeon).", "BoltzTraP2, band interpolation and Boltzmann transport (12 atoms, 3 bands, 573 irreducible k-points): 12 s on 4 vCPUs (AMD EPYC).", "Together these used 16 vCPU-minutes."]}}